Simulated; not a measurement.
{"step": "MoN(CO)* → MoN* + CO*", "face": "Mo(110)", "about": "Part of a network of reactions for the thermal atomic layer deposition of Mo on itself. The slab was cut from the crystal at rev-vdW-DF2's lattice (a = 3.149 Å), and is 6.7 Å thick, with its lowest 50% of atoms held. In rev-vdW-DF2's tests of this slab with Cl, CO and an adatom, a finer k-mesh than the energies' moved an energy of adsorption by up to 0.03 eV (1.5%), a wider cell (where the site was the same) by 0.02 eV (0.8%), and more held layers by 0.02 eV (0.9%), where the percentages are of those energies' mean size. ", "method": "Plane-wave PAW DFT in our DFT code. rev-vdW-DF2 made the structures and vibrations, from starts that learned potentials proposed, and r²SCAN+rVV10, optB88-vdW and RPBE are single points on those structures. optB88-vdW is close kin to rev-vdW-DF2, so their agreement shows little, and RPBE has no dispersion, so it binds large fragments too weakly. A star marks what is adsorbed. Each fragment is alone in its cell on a clean face, where a film that grows is crowded and rough. Energies are electronic, with no zero-point energy unless they say so. The slab is Mo64, with its lowest 32 atoms held, in a cell of 1.12 nm² by 22.5 Å, with a dipole correction. Its k-mesh is 2×2 shifted for structures and 3×3 for energies, which are extrapolated from a Gaussian smearing of 0.2 eV. Each energy had a search for lower electronic states. rev-vdW-DF2's also tested for a magnet, and the other methods have spin only where it found one. Wavenumbers are with the slab held still, so by the reduced mass the stretch of a bond to one of its atoms is too low, by up to about half where that atom is much the lighter. Reactants and products are each at their lowest found, and apart, from runs that aren't among those timed here. Atoms count as bonded within 1.22 times the sum of their covalent radii plus 0.1 Å, and hollows of different stacking aren't told apart.", "search": "The learned potential PET-MAD began 18 scans and 40 guesses with the bonds half made, and refined the lowest, which it also tried at 24 other places. Another learned potential climbed from 32 copies of the lowest tops. DFT tried 3 of the lowest paths, and a lower one may exist. Moves between sites and conformers are taken to be faster than the step. One calculator jumped between all these structures, which is the likely cause of any warning on its trajectory's energy.", "known_errors": ["Against 15 barriers of small molecules on Ru, Rh, Ir and NiAl, derived from measurements (three are those of functionals that match molecular beams, one of them RPBE), the mean absolute error was 0.41 eV (46% of the mean size) in rev-vdW-DF2, 0.50 (55%) in r²SCAN+rVV10, 0.35 (39%) in optB88-vdW and 0.16 (18%) in RPBE. On average rev-vdW-DF2 put the 7 from the gas 0.56 eV (77%) too low, the 5 splittings on the surface 0.29 eV (31%) too low and the 3 recombinations 0.28 eV (22%) too high. In rev-vdW-DF2, 29 differences between them of over 0.2 eV (0.87 on average) were 58% off, and 86% had the right sign. So rev-vdW-DF2 missed our pass mark (0.2 eV and 25%, with differences under 50% off and 85% right in sign). RPBE met it. Trends between faces are barely tested. No measured case had a halogen, a precursor or a large ligand, or was on Mo or a silicide.", "In all 26 whole reactions that were checked against tabulated enthalpies (of metal halides, carbonyls and RuO₄), all four methods put the way from the gaseous precursor to the film too far uphill, by a mean 1.6 to 1.9 eV a molecule (47% to 57% of the mean size). Their spread doesn't show this error, and how it's shared among the steps is unknown.", "A random 162 steps were searched again on PET-MAD alone, about three times as hard and from another seed. In rev-vdW-DF2 its top was over 0.1 eV lower (about 14% of a typical barrier) in 24, and that much higher in 11. Only 10 of the lower ones were converged saddles that lead to the products, and those were at most 0.5 eV lower.", "As a test of the program alone, VASP made r²SCAN+rVV10 single points on the same structures for 1099 steps of smaller fragments without spin. Its barriers differed from our DFT code's by a mean 0.004 eV (0.6% of their mean size), and by at most 0.03."], "outcome": "The top is a saddle that was converged on DFT's forces, with a negative curvature along its mode. DFT relaxations from its two sides gave the structures before and after it. Those could stop at 0.05 eV/Å, so either may be a shelf and no true minimum. The saddle's mode hardly changes the reacting Mo–C distance, so it's mainly another motion, such as a turn, a slide or an approach to the slab.", "top_above_the_reactants_eV": {"rev-vdW-DF2": 0.52, "r²SCAN+rVV10": 0.51, "optB88-vdW": 0.54, "RPBE": 0.62, "range": "0.11 eV, 20% of their mean size (0.03 eV without RPBE)"}, "reaction_energy_eV": {"rev-vdW-DF2": 0.6, "r²SCAN+rVV10": 0.63, "optB88-vdW": 0.6, "RPBE": 0.62, "range": "0.03 eV, 5% of their mean size (0.03 eV without RPBE)", "signs": "agree"}, "rates": {"about": "By transition-state theory, at kT/h over the highest in free energy of the top and the two sides, with no tunnelling, diffusion or count of equivalent paths. Where two fragments meet, a constant is per site, and is to be multiplied by both coverages. The adsorbate's atoms vibrate harmonically on a rigid slab, with imaginary modes and those under 50 cm⁻¹ raised to that, which understates the entropy of what is loosely bound.", "°C": [200, 300, 400], "forward": {"rev-vdW-DF2_zero_point_change_to_the_top_eV": -0.03, "rev-vdW-DF2_prefactor_over_the_top_at_300_°C_per_s": "3.4e+12", "log10_rate_constant_per_s": {"rev-vdW-DF2": [7.3, 8.2, 8.9], "r²SCAN+rVV10": [7.1, 8.3, 8.9], "optB88-vdW": [7.1, 8.1, 8.7], "RPBE": [6.2, 7.3, 8.1], "range": [1.1, 1.0, 0.8], "range_without_RPBE": [0.2, 0.2, 0.2]}}, "backward": {"rev-vdW-DF2_zero_point_change_to_the_top_eV": 0.0, "rev-vdW-DF2_prefactor_over_the_top_at_300_°C_per_s": "1.0e+12", "log10_rate_constant_per_s": {"rev-vdW-DF2": [12.8, 12.7, 12.6], "r²SCAN+rVV10": [13.0, 13.0, 12.9], "optB88-vdW": [12.7, 12.6, 12.5], "RPBE": [12.1, 12.0, 12.0], "range": [0.9, 1.0, 0.9], "range_without_RPBE": [0.3, 0.4, 0.4]}}}, "in_rev-vdW-DF2": {"apart": {"MoN(CO)*": "Mo to 4 Mo; C to 1 Mo; N to 3 Mo", "MoN*": "Mo to 4 Mo; N to 3 Mo", "CO*": "C to 2 Mo; O to 1 Mo"}, "along_the_path": {"before": {"eV_against_the_top_on_the_structures_mesh": -0.09, "parting_Mo1–C2_Å": 2.53, "bonded": "Mo to 4 Mo; C to 3 Mo; O to 1 Mo; N to 3 Mo"}, "top": {"eV_against_the_top_on_the_structures_mesh": 0.0, "parting_Mo1–C2_Å": 3.14, "bonded": "Mo to 4 Mo; C to 3 Mo; O to 1 Mo; N to 3 Mo"}, "after": {"eV_against_the_top_on_the_structures_mesh": 0.0, "parting_Mo1–C2_Å": 3.2, "bonded": "Mo to 4 Mo; C to 3 Mo; O to 2 Mo; N to 3 Mo"}}, "at_the_top": {"bonds_to_the_slab_Å": {"Mo1–Mo(s)": [2.43, 2.47, 2.85, 2.93], "C2–Mo(s)": [1.96, 2.3, 2.44], "O3–Mo(s)": [2.33], "N4–Mo(s)": [2.08, 2.08, 2.14]}, "own_bonds_Å": {"C2–O3": 1.25, "Mo1–N4": 2.0}, "bader_charge_e": -1.88, "bader_charges_e": {"Mo1": 0.41, "C2": 0.09, "O3": -1.12, "N4": -1.26}, "work_function_eV": {"clean": 4.84, "with_it": 4.51}, "d_band_centre_of_the_bonded_atoms_when_clean_eV": -0.21, "largest_move_of_a_slab_atom_Å": 0.22, "wavenumbers_cm-1": "36i 108 128 185 220 313 367 383 473 483 528 1439", "structure_Å": "Mo1 0.00 0.00 1.88; C2 -1.33 2.81 1.50; O3 -1.07 3.87 2.12; N4 0.39 -1.89 1.36; Mo(s) -1.83 1.49 0.14; Mo(s) -1.03 -1.09 -0.03; Mo(s) 0.97 1.38 0.08; Mo(s) 1.89 -1.17 0.11; Mo(s) -2.79 4.15 0.07; Mo(s) 0.07 3.98 0.10; Mo(s) 0.05 -3.55 0.16"}}, "notes": ["In rev-vdW-DF2, r²SCAN+rVV10, optB88-vdW the top lies below the reactants or the products, so the barrier is only the rise to the higher of those."], "run_times": ["a search for a fragment's poses with the learned potential PET-MAD (68 atoms): 398 s on 16 vCPUs (AMD EPYC).", "a search for a step's saddles with the learned potential PET-MAD (68 atoms): 625 s on 16 vCPUs (AMD EPYC).", "rev-vdW-DF2 search for a saddle and its ends in our DFT code, with the learned potential PET-MAD choosing the steps, 2 runs (68 atoms): 421 to 786 s each on 16 vCPUs (AMD EPYC).", "rev-vdW-DF2 relaxation of a slab in our DFT code (64 atoms): 29 s on 16 vCPUs (AMD EPYC).", "rev-vdW-DF2 single point on a slab in our DFT code, with a search for lower electronic states, 3 runs (64 to 68 atoms): 19 to 423 s each on 16 vCPUs (AMD EPYC).", "r²SCAN+rVV10 single point on a slab in our DFT code, with a search for lower electronic states, 2 runs (64 to 68 atoms): 123 to 208 s each on 16 vCPUs (AMD EPYC).", "optB88-vdW single point on a slab in our DFT code, with a search for lower electronic states, 2 runs (64 to 68 atoms): 37 to 73 s each on 16 vCPUs (AMD EPYC).", "RPBE single point on a slab in our DFT code, with a search for lower electronic states, 2 runs (64 to 68 atoms): 32 to 58 s each on 16 vCPUs (AMD EPYC).", "searches for saddles and their ends with a learned potential, and not DFT (68 atoms): 34 s on one shared H100.", "rev-vdW-DF2 force constants of an adsorbate by finite differences in our DFT code (68 atoms): 503 s on 16 vCPUs (AMD EPYC)."]}